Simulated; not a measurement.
{"formula": "SrO2", "space_group": "C2/c", "property": "relaxed structure and formation energy", "method": {"name": "r²SCAN", "program": "dft", "known_error": "On oxides and halides in our tests, it missed measured formation enthalpies by 0.07 eV per atom and volumes by 1% on average. Its competing phases and elements may have used one too. Put on one zero, their energies agreed within 0.13 meV per atom in nine of ten, but about one magnetic run in fifty ended in another state."}, "notes": ["A learned potential took the relaxation's first steps, and DFT finished it. No distortion of lower symmetry was looked for, except any that an order of spins or orbitals brings, so the crystal may be unstable against one.", "The hull is built from a list of measured and predicted phases of these elements, in the same method. Most of those were relaxed by a learned potential and then loosely by DFT, which in a few left the potential's cell as it was.", "The formation energy is relative to fcc Sr (ferromagnetic in r²SCAN, unlike the real metal; the moments lower that metal by about 8 meV per Sr atom) and O₂ molecules.", "The gap in r²SCAN is typically 20 to 30% too narrow, by our tests."], "structure": {"cell": {"a": 7.45, "b": 3.738, "c": 7.242, "beta": 119.56}, "sites": [["Sr", "4e", 0, 0.1773, 0.25], ["O", "8f", 0.171, 0.3242, 0.0245]], "relaxed_in": "r²SCAN", "before_relaxation": {"source": "a calculated one from the Open Quantum Materials Database", "space_group": "C2/c", "cell": {"a": 7.429, "b": 3.753, "c": 7.168, "beta": 118.88}, "sites": [["Sr", "4e", 0, 0.1704, 0.25], ["O", "8f", 0.1703, 0.3313, 0.0235]]}}, "values": {"formation_energy_eV_per_atom": -2.097, "energy_above_hull_meV_per_atom": 0, "cohesive_energy_eV_per_atom": 4.59, "band_gap_eV": 3.63, "gap_is_direct": false, "least_direct_gap_eV": 3.77, "density_g_per_cm3": 4.53, "volume_Å3_per_atom": 14.62, "magnetic_order": "none", "dimensions_of_bonding": 3, "is_polar": false, "nearest_neighbours_Å": {"O–O": 1.49, "Sr–O": 2.54}, "neighbours": {"Sr": "8 O at 2.54 to 2.58 Å [2 more O at 3.25 Å]", "O": "1 O at 1.49 Å and 4 Sr at 2.54 to 2.58 Å"}, "shortest_distances_of_other_pairs_Å": {"Sr–Sr": 3.74}, "lowest_mixture_of_other_formulas": [{"formula": "SrO", "space_group": "Fm-3m", "share_of_atoms": 0.667, "formation_energy_eV_per_atom": -2.976, "structure_is_from": "the Materials Project"}, {"formula": "O2", "space_group": "C2/m", "share_of_atoms": 0.333, "formation_energy_eV_per_atom": -0.028, "structure_is_from": "the Materials Project"}], "energy_above_that_mixture_meV_per_atom": -104}, "measured": ["Measured on SrO2 (I4/mmm): density 4.78 g/cm³.", "Measured on SrO2 (I4/mmm): formation enthalpy -156.4 kcal/mol (single crystal, 298 K).", "Measured on SrO2 (I4/mmm): formation enthalpy -151.71 kcal/mol.", "Measured on SrO2 (I4/mmm): formation enthalpy -630.9 kJ/mol, or -2.1798 eV/atom (298 K).", "Measured on SrO2 (I4/mmm): volume 13.76 Å³/atom (diffraction)."], "notes_on_the_results": {"notes": ["Through its 8 O, Sr shares edges with 10 Sr, and corners with 4 Sr.", "Another structure of this formula, one from OQMD in space group C2/c too but with its atoms arranged differently, lies 6 meV per atom above the crystal.", "Another structure of this formula, a measured one (COD 1010114) in space group I4/mmm, lies 9 meV per atom above the crystal.", "The relaxed crystal is itself among the listed phases, one from OQMD.", "No moments survive from a start with parallel spins.", "The band gap is indirect, from a point near k = (0.47, 0.36, −0.62) to the zone-boundary point k = (1, 0, 0). The least direct gap lies at the zone-boundary point k = (0.5, 0.5, −0.5). Here k is in the reciprocal axes of the conventional cell."]}, "run_times": {"relaxation_and_ground_state": ["The learned potential PET-MAD, first guess at the structure, which DFT may not use (6 atoms): 12 s on 4 vCPUs (AMD EPYC).", "r²SCAN single point, 2 runs (6 atoms): 7 s (108 k-points, spin-polarised) and 8 s (450 k-points) on 4 vCPUs (AMD EPYC).", "r²SCAN relaxation (6 atoms, 108 k-points, 5 steps): 8 s on 4 vCPUs (AMD EPYC).", "r²SCAN single point with band energies, 3 runs (6 atoms, 108 k-points): from 3 s (bands at 27 k-points) to 10 s (bands at 185 k-points) on 4 vCPUs (AMD EPYC), summing to 18 s.", "Together these used 3.5 vCPU-minutes."]}}